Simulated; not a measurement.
{"formula": "RhSbO4", "space_group": "Pnc2", "property": "Bader charges", "method": {"name": "r²SCAN, with Bader's analysis of the density", "program": "our DFT code", "known_error": "In our tests on over 100 crystals, our DFT code's and VASP's mean charges of an element differed by 0.01 e in the median, and by about 0.3 e at most, in perchlorates, where our DFT code's match a calculation with all the electrons."}, "notes": ["Sites are numbered by element in the order of the structure's list, and are given only where an element's atoms differ by 0.05 e or more.", "A Bader charge is not an oxidation state: in a salt it's usually smaller, and in an alloy it also counts how the atoms share the space.", "Our own script averages the atoms' charges, and gives any maximum of the density on a bond between two like atoms of a non-metal or metalloid to those atoms.", "The values leave out spin–orbit coupling."], "caution": "The crystal's structure or ground state is in some doubt; see the notes after the results.", "structure": {"cell": {"a": 5.131, "b": 4.571, "c": 5.627}, "sites": [["Rh", "2a", 0, 0, 0], ["Sb", "2b", 0.5, 0, 0.3068], ["O", "4c", 0.1824, 0.2358, 0.2519], ["O", "4c", 0.3333, 0.7335, 0.5382]], "relaxed_in": "r²SCAN", "starting_structure": "a calculated one from the Alexandria database"}, "values": {"mean_charges_e": {"Rh": 1.47, "Sb": 3.05, "O": -1.13}, "charges_of_unlike_sites_e": {"O1": -1.07, "O2": -1.19}, "mean_basin_volumes_Å3": {"Rh": 11.8, "Sb": 9.1, "O": 11.3}}, "ground_state": {"method": "r²SCAN", "program": "our DFT code", "energy_above_hull_meV_per_atom": 20, "magnetic_order": "none"}, "notes_on_the_results": {"notes": ["The remaining notes are on the crystal's structure and ground state.", "The crystal lies 20 meV per atom above another structure of this formula, one from the Materials Project in space group I4_1md.", "In our tests on compounds of Rh, Ir, Pd, Pt or Au with oxygen or a halogen, so narrow a gap in r²SCAN was typically 45 to 65% narrower than HSE06's, which may itself be too wide."]}, "run_times": {"this_property": ["Our DFT code, r²SCAN single point with Bader charges (12 atoms, 300 k-points): 25 s on 4 vCPUs (AMD EPYC)."]}}